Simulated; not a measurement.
{"formula": "RbKF6", "space_group": "C2/m", "property": "band gap", "method": {"name": "HSE06, without phonons or spin–orbit coupling", "program": "dft", "known_error": "We have no test on such magnets, and in our tests on 44 magnetic insulators of 3d metals HSE06 missed the measured gap by 0.7 eV on average."}, "notes": ["Coordinates of k are in the reciprocal axes of the conventional cell.", "The remaining notes are on the crystal's structure and ground state.", "r²SCAN can choose the wrong magnetic order, or give one to a crystal that really has none."], "caution": "The crystal's structure or ground state is in some doubt; see the notes after the results.", "structure": {"cell": {"a": 7.451, "b": 5.644, "c": 7.472, "beta": 88.65}, "sites": [["Rb", "2a", 0, 0, 0], ["K", "2d", 0, 0.5, 0.5], ["F", "4i", 0.2498, 0, 0.2621], ["F", "8j", 0.2557, 0.1617, 0.7403]], "relaxed_in": "r²SCAN", "starting_structure": "a calculated one from the Alexandria database"}, "values": {"band_gap_eV": 2.77, "gap_type": "direct", "valence_top_at": "zone-boundary point k = (0.5, 0.5, 0.5)", "conduction_bottom_at": "zone-boundary point k = (0.5, 0.5, 0.5)", "least_direct_gap_eV": 2.77, "sizes_of_the_largest_moments_within_atomic_spheres_μB": {"F": 0.57}}, "ground_state": {"method": "r²SCAN", "program": "dft", "energy_above_hull_meV_per_atom": 75, "band_gap_eV": 1.06, "magnetic_order": "ferrimagnetic", "kind_of_order_is_decided_in_this_method": false}, "notes_on_the_results": {"notes": ["Both edges belong to the spin of the negative moments.", "The remaining notes are on the crystal's structure and ground state.", "The magnetic order is undecided, since the lowest states are too close to rank with confidence."]}, "run_times": {"this_property": ["HSE06 single point with band energies (8 atoms, 48 k-points, bands at 1 k-point, spin-polarised): 15 s on 16 vCPUs (Intel Xeon)."]}}